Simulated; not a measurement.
{"formula": "Y2RhIrGa4", "space_group": "Amm2", "property": "electric field gradients and quadrupole couplings", "method": {"name": "r²SCAN", "program": "dft", "known_error": "These runs use's own PAW data, which differ from the ground state's."}, "notes": ["The gradients are for atoms at rest. Vzz is the tensor's principal value of largest size. A coupling is the size of eQVzz/h, for the isotope's tabulated quadrupole moment Q (Stone, IAEA, INDC(NDS)-0833, 2021). A site's number counts its element's sites in the structure's order.", "Spin–orbit coupling is left out, which can move the gradients at and beside Ir. In our tests it moved some heavy elements' by next to nothing, and Bi's in Bi₂Se₃ by over half.", "At Y1, Y2, Rh, Ga1 and Ga2, a coarser mesh of k-points may change the gradient by up to a quarter, or by 0.04 × 10²¹ V/m² where it is small."], "caution": "Some of these results are doubtful; see the notes after them.", "structure": {"cell": {"a": 6.697, "b": 4.289, "c": 10.119}, "sites": [["Y", "2a", 0, 0, 0], ["Y", "2b", 0.5, 0, 0.1598], ["Rh", "2a", 0, 0, 0.2838], ["Ir", "2b", 0.5, 0, 0.8739], ["Ga", "4c", 0.1935, 0, 0.7167], ["Ga", "4c", 0.3042, 0, 0.4416]], "relaxed_in": "r²SCAN", "starting_structure": "a calculated one from the Open Quantum Materials Database"}, "values": {"sites": {"Y1": {"Vzz_1e21_V_per_m2": -5.85, "asymmetry": 0.89}, "Y2": {"Vzz_1e21_V_per_m2": -7.95, "asymmetry": 0.74}, "Rh": {"Vzz_1e21_V_per_m2": -4.38, "asymmetry": 0.77}, "Ir": {"Vzz_1e21_V_per_m2": 11.1, "asymmetry": 1.0, "isotope": "191Ir", "quadrupole_coupling_size_MHz": 219, "highest_NQR_line_MHz": 126}, "Ga1": {"Vzz_1e21_V_per_m2": 5.83, "asymmetry": 0.15, "isotope": "69Ga", "quadrupole_coupling_size_MHz": 24.1, "highest_NQR_line_MHz": 12.1}, "Ga2": {"Vzz_1e21_V_per_m2": 6.48, "asymmetry": 0.2, "isotope": "69Ga", "quadrupole_coupling_size_MHz": 26.8, "highest_NQR_line_MHz": 13.5}}}, "ground_state": {"method": "r²SCAN", "program": "dft", "energy_above_hull_meV_per_atom": 24, "magnetic_order": "none"}, "notes_on_the_results": {"notes": ["By Löwdin's projections in the DFT code, Ir's d orbitals hold 8.10 electrons, and dxy + dx²−y² − (dxz + dyz)/2 − dz² is +0.05, with z along the axis of Vzz. These counts move charge from anions to cations, so they compare only between sites with like neighbours, and to about 0.03 electron. A positive imbalance makes Vzz more positive, but uneven p orbitals, which aren't counted, often outweigh it.", "The gradient at Ir is less sure than the known error says.", "Where the asymmetry is near 1, Vzz's sign and axis say little."]}, "run_times": {"this_property": ["r²SCAN single point with electric field gradients (8 atoms, 2,688 k-points): 93 s on 4 vCPUs (Intel Xeon).", "r²SCAN single point with electric field gradients on a coarser k-mesh as a check (8 atoms, 1,350 k-points): 78 s on 4 vCPUs (Intel Xeon).", "r²SCAN single point (8 atoms, 600 k-points): 47 s on 4 vCPUs (AMD EPYC).", "Together these used 15 vCPU-minutes."]}}